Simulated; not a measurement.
{"formula": "Zr2Mn3Al", "space_group": "P6_3/mmc", "property": "magnetocrystalline anisotropy and orbital moments", "method": {"name": "r²SCAN with spin–orbit coupling, in the projected form, by second variation, summed by tetrahedra, without the spins' canting", "program": "dft", "known_error": "On 20 ferromagnetic metals in our tests, given their measured structures and orders, it had the measured easy direction for 16 and the anisotropy constant within a factor of two for 10, but another order can reverse its sign. r²SCAN has no unique form for spins that can tilt. On 60 random magnets with small cells, in the DFT code but with smearing, older PAW data and coarser k-meshes, the spin–orbit part in its multicollinear form, which we trust less, differed from the projected form's by a median of 21%, and had the other sign for 6."}, "notes": ["The anisotropy is for 0 K, and includes the dipolar energy. We haven't tested the orbital moments against measurements.", "The remaining notes are on the crystal's structure and ground state.", "A non-collinear magnetic order, of which none was calculated, may be lower.", "r²SCAN can give a metal moments that are too large, or that the real one lacks, and can choose the wrong order.", "r²SCAN's large moments on Mn made several metals' volumes over 5% too large in our tests."], "caution": "The crystal's structure or ground state is in some doubt; see the notes after the results.", "values": {"anisotropy_constant_MJ_per_m3": 0.083, "anisotropy_energy_meV_per_magnetic_atom": 0.018, "easy_axis": "c", "hard_axis": "[1 −1 0]", "direction_is_clear_of_the_k_point_error": true, "orbital_moments_μB": {"spins along c": {"Zr": -0.005, "Mn": 0.002}, "spins along [110]": {"Zr": -0.009, "Mn": 0.003}}}, "structure": {"cell": {"a": 5.249, "c": 8.503}, "sites": [["Zr", "4f", "1/3", "2/3", 0.0672], ["Mn", "6h", 0.8287, 0.6574, 0.25], ["Al", "2a", 0, 0, 0]], "relaxed_in": "r²SCAN", "starting_structure": "a calculated one from the Open Quantum Materials Database"}, "ground_state": {"method": "r²SCAN", "program": "dft", "energy_above_hull_meV_per_atom": null, "magnetic_order": "antiferromagnetic", "kind_of_order_is_decided_in_this_method": false}, "notes_on_the_results": {"notes": ["In the calculated order, spins are opposed in 2/3 of the Mn–Mn pairs at 2.55 Å and in 2/3 at 2.70 Å. The real crystal's pattern can be another.", "Spin–orbit coupling is added to the collinear state by second variation. In r²SCAN the spin moments within atomic spheres are Zr ±0.19; Mn ±3.39 and ±3.26 μB.", "The easiest direction is c. Spins along [110] cost 0.0176 meV per magnetic atom more, and along [1 −1 0], the hardest, 0.2717. The barrier between the first two is K = 0.083 MJ/m³, to within about 0.029 from the k-points and how they are summed. The order has less symmetry than the crystal, and these directions are for one of its domains.", "In meV per magnetic atom, the energy along [110] less that along c is made of +0.047 from spin–orbit coupling in second variation with smearing, −0.004 from removing the smearing and −0.025 from the dipolar fields between the atoms (without a sample's shape). Half the change in each element's spin–orbit energy is Zr +0.051, Mn −0.006, Al +0.003. That splits what two elements cause together equally between them, and would add up to the first part if second order were exact.", "Orbital moments are means over a site's atoms, projected on orthogonalised (Löwdin) atomic orbitals, in second variation, and positive where parallel to the atom's spin.", "The dipolar part is summed over the spin density of the run without spin–orbit coupling. It leaves out each atom's field on itself, taking an atom to be all the points that lie nearest to it. With touching spheres as the atoms, it would be −0.022 meV per magnetic atom, in place of −0.025.", "In its projected form, r²SCAN sees the spin density only along the direction that is being tested, so a tilt of the spins away from that direction has no exchange field. Symmetry lets the spins cant when they lie along some of these directions. The projected form leaves out the energy of that canting, which can exceed the whole anisotropy, and reverse its sign.", "The finest k-mesh has 1,440 points. The directions' energies are summed on it by tetrahedra, which have no smearing but converge more slowly with the k-mesh. The density, the spin and orbital moments and the elements' shares have a Gaussian smearing of 0.1 eV. The PAW data and the cutoff, of 528 eV, are the defaults of the DFT code.", "The remaining notes are on the crystal's structure and ground state.", "The magnetic order is undecided, since the lowest states are too close to rank with confidence.", "In its magnetic order, a distortion strains the crystal by up to 1.9% and shifts atoms by up to 0.03 Å, which is averaged out in the structure that is given.", "The energy above the hull isn't given."]}, "run_times": {"this_property": ["r²SCAN single point (12 atoms, 180 k-points, spin-polarised): 98 s on 4 vCPUs (Intel Xeon).", "NumPy and SciPy, dipolar sum over the spin density: 12 s on 4 vCPUs (Intel Xeon).", "r²SCAN single point with force-theorem magnetic anisotropy, continued from the converged state (12 atoms, 180 k-points, 1,440-point k-mesh for the non-self-consistent bands, spin-polarised): 15 min on 4 vCPUs (Intel Xeon).", "Together these used 67 vCPU-minutes."]}}